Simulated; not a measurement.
{"material": "amorphous SiO₂/largely crystalline HfO₂ with an oxide layer of 75% Zr and 25% Lu", "family": "dipole layers between amorphous silica and largely crystalline hafnia", "design": {"dopant": "Zr", "codopant": "Lu", "share": 25}, "added_cations_1e14_per_cm2": {"Lu": 1.81, "Zr": 5.44}, "method": "Learned potentials made this structure. NEP89 quenched the two films, and PET-MAD relaxed them, and then, with every mass set to 25 u, melted the middle of the stack at 5000 K, held it at 3200 K for 4.5 ps, cooled it to 1400 K in 9 ps and then to 100 K, and relaxed it. r²SCAN at 500 eV (PAW, Γ point, dipole correction) then relaxed it for up to 12 steps, towards 0.12 eV/Å. Atoms tagged 0 stayed where the potentials put them, and those tagged 2 moved as one body. The undoped stacks' and crystalline oxides' values were calculated beforehand in the DFT code, with the same PAW files. A threshold shift is the vacuum step of a blank, which is the same stack with a layer of HfO₂, less this stack's.", "check_against_measurements": "This method missed its check: for six elements, differences between mean shifts were 0.32 V off, where 0.25 was allowed and predicting no change gives 0.44. That supports a large change's direction, and not its size. The other quantities are unchecked. No measured shift was compared for Lu. No measured shift was compared for Zr.", "limits": "There is no silicon channel, gate metal or fixed charge, and the layer was put at the interface by hand. The potentials have no explicit long-range electrostatics. PET-MAD's energies favour large dipoles more than r²SCAN's do, so it probably exaggerates differences between layers. The slab's free faces can set its gap. The melt's height is fixed by an assumed volume for each oxide, which the added thickness mostly repeats.", "note": "This is one small glass. Its step scatters from glass to glass by 0.6 to 1.2 V, depending on the layer, so only the mean of many is a prediction. A state's shares are as the DFT code divides it among the atoms, and another division would give other shares.", "zero_of_the_shifts": "The blank only adds HfO₂ to HfO₂, which should shift nothing, yet its vacuum step lies 0.26 ± 0.05 V from that of the stack with no layer, for an unknown cause. So the zero of these shifts is unsure by about that much, and those from the blank were mostly more negative than the measured ones. This layer's mean shift is negative from the blank and positive from the stack with no layer, so the calculation doesn't show which way it moves a threshold.", "threshold_shift_of_all_cells_V": {"mean": -0.093, "standard_error": 0.061, "cells": 127, "mean_from_the_stack_with_no_layer": 0.165}, "r2SCAN": {"vacuum_step_hafnia_less_silica_eV": -0.519, "slab_gap_eV": 3.522, "highest_filled_state_shares": {"O": 0.95, "Si": 0.0, "Hf": 0.03, "Zr": 0.01, "Lu": 0.01}, "lowest_empty_state_shares": {"O": 0.52, "Si": 0.45, "Hf": 0.0, "Zr": 0.01, "Lu": 0.01}, "threshold_shift_V": -1.409, "largest_force_left_eV_per_angstrom": 0.092, "dopants": {"Lu": {"effective_coordination_number": 5.17, "oxygen_bond_angstrom": 2.201, "share_of_its_oxygens_on_Si": 0.45, "share_of_its_oxygens_on_Hf": 0.55}, "Zr": {"effective_coordination_number": 5.42, "oxygen_bond_angstrom": 2.089, "share_of_its_oxygens_on_Si": 0.41, "share_of_its_oxygens_on_Hf": 0.59}}, "Si_O_Si_bridges": 39, "oxygens_on_one_Si": 17, "O_O_bonds": 0}, "structure_from_the_learned_potentials": {"cell_angstrom": [10.5, 10.5, 29.0], "elements": "O O O O Si O O Si Si Si O O Si O O O O Si Si O O O O O Si Si O Si O O O O O Si Si Si O Si Si Si Si O O O O O O Si O O O O O O O O O O Si Si Si O O Si O O Si O O O Si O O O O O Hf O O Hf O O O O Hf O O O O O O O Hf O Hf O Hf O O Hf O O Hf Hf Hf Hf O Hf Hf O O Hf O O Hf O O O O O O Hf Hf O Hf O O O O O Hf Hf Hf O O Hf O Hf O O Hf O O O O O O O O Zr O Zr Zr Lu O Zr Lu O O O O Zr O O O O Zr", "tags": "10110100000110001001000101100101011111111000110110010101111011101001000121111222212212211111221112221112111221121212212121112112121222221221122211111111111111111111111", "positions_angstrom": [[6.932, 6.129, 13.082], [8.428, 9.501, 7.436], [0.71, 2.631, 9.893], [9.568, 6.825, 14.66], [6.46, 1.243, 5.959], [0.453, 7.874, 9.823], [7.334, 5.438, 5.676], [0.918, 10.482, 6.473], [5.293, 10.36, 8.204], [8.407, 6.592, 6.135], [3.147, 2.494, 6.042], [2.739, 9.711, 13.004], [9.83, 0.109, 11.25], [2.041, 4.934, 6.012], [6.105, 4.55, 7.926], [6.341, 0.931, 7.552], [5.432, 10.272, 9.855], [0.314, 2.493, 8.286], [7.405, 8.448, 8.131], [2.15, 9.784, 10.217], [0.814, 1.424, 7.196], [8.409, 8.034, 5.304], [5.873, 8.886, 7.743], [4.462, 3.291, 12.548], [0.693, 5.272, 6.88], [6.124, 8.936, 10.629], [5.831, 1.298, 19.068], [3.574, 0.929, 6.088], [9.287, 2.164, 8.679], [4.911, 2.706, 9.843], [3.861, 0.274, 7.563], [4.998, 7.791, 10.469], [2.281, 0.068, 5.575], [0.865, 9.322, 9.293], [7.045, 6.074, 16.542], [10.253, 7.739, 15.846], [4.124, 6.244, 12.478], [1.221, 6.471, 9.697], [9.514, 2.648, 10.23], [9.753, 5.217, 11.598], [3.399, 6.362, 13.989], [7.872, 6.982, 7.627], [10.147, 10.115, 5.525], [5.003, 0.852, 5.289], [4.86, 5.183, 10.187], [10.139, 10.278, 9.72], [0.218, 3.897, 7.545], [4.238, 2.439, 11.266], [3.245, 1.254, 11.398], [9.927, 5.966, 6.109], [1.153, 6.205, 8.108], [6.3, 2.791, 14.288], [7.592, 0.254, 5.299], [3.629, 7.748, 14.743], [3.555, 4.084, 8.053], [8.992, 1.502, 11.264], [2.742, 6.661, 10.167], [6.616, 8.962, 12.143], [2.251, 10.467, 11.704], [6.264, 4.364, 6.294], [4.165, 6.499, 10.867], [0.741, 0.549, 12.049], [0.587, 5.373, 10.666], [4.898, 4.13, 8.966], [8.92, 4.057, 10.739], [6.743, 2.852, 5.844], [3.355, 4.049, 6.427], [10.069, 4.513, 13.027], [0.94, 9.397, 7.677], [4.732, 4.597, 5.739], [8.635, 9.6, 5.826], [7.446, 8.553, 9.735], [4.513, 9.561, 21.895], [9.907, 0.606, 17.222], [3.239, 0.9, 20.216], [4.503, 9.781, 18.88], [0.35, 5.071, 14.73], [7.282, 0.814, 23.655], [1.984, 9.559, 21.689], [0.742, 2.561, 23.277], [7.282, 7.817, 23.667], [0.597, 2.992, 18.151], [7.282, 4.31, 23.661], [4.839, 4.315, 23.704], [4.708, 0.718, 17.312], [4.839, 7.809, 23.706], [4.518, 2.563, 21.89], [8.473, 7.724, 20.095], [8.263, 0.779, 20.06], [8.503, 4.363, 20.006], [3.184, 3.897, 19.685], [7.555, 9.578, 18.298], [5.987, 2.562, 23.284], [9.761, 9.56, 21.898], [4.403, 4.451, 18.238], [8.034, 2.952, 17.82], [7.193, 2.651, 19.593], [4.84, 0.813, 23.706], [7.233, 6.07, 21.706], [5.986, 9.561, 23.287], [6.995, 4.738, 15.632], [6.695, 0.917, 16.353], [0.435, 2.08, 16.264], [0.737, 6.062, 23.28], [1.913, 2.267, 19.535], [2.711, 9.533, 15.113], [0.612, 8.632, 18.953], [3.399, 7.811, 22.175], [5.982, 6.062, 23.287], [0.678, 0.596, 19.666], [9.725, 3.96, 16.127], [8.646, 7.813, 22.188], [0.728, 8.797, 15.062], [7.232, 9.563, 21.702], [7.22, 6.313, 19.617], [4.516, 6.063, 21.887], [10.094, 4.315, 23.708], [8.291, 9.416, 14.488], [2.035, 7.814, 23.653], [1.403, 0.766, 15.074], [9.762, 6.065, 21.894], [1.508, 6.885, 18.509], [6.383, 9.86, 19.802], [2.662, 1.127, 17.874], [3.402, 4.312, 22.172], [5.83, 7.8, 19.581], [5.342, 9.184, 16.668], [1.989, 2.564, 21.689], [3.262, 6.079, 17.798], [2.035, 4.308, 23.646], [4.434, 7.871, 17.976], [3.404, 0.812, 22.172], [8.65, 4.313, 22.187], [10.095, 0.813, 23.706], [9.765, 2.565, 21.894], [0.741, 9.559, 23.279], [5.738, 6.15, 17.562], [8.652, 0.812, 22.184], [2.035, 0.809, 23.643], [1.864, 5.987, 13.86], [2.334, 9.825, 19.262], [1.986, 6.068, 21.693], [10.093, 7.81, 23.711], [7.238, 2.567, 21.7], [1.695, 3.508, 15.286], [4.517, 2.94, 16.92], [2.7, 8.869, 17.236], [3.018, 7.864, 19.709], [3.968, 0.655, 15.394], [7.356, 9.359, 16.25], [5.97, 4.339, 19.468], [8.072, 7.813, 13.074], [9.631, 4.428, 18.198], [10.126, 10.437, 14.098], [7.039, 7.382, 15.636], [7.677, 2.586, 15.765], [3.641, 2.743, 14.954], [0.635, 6.562, 16.61], [0.421, 5.5, 19.228], [9.313, 1.751, 14.92], [4.209, 5.084, 14.723], [9.604, 9.993, 18.759], [9.353, 9.453, 12.22], [8.194, 5.952, 17.727], [9.103, 6.663, 11.773], [9.284, 8.522, 16.872], [5.918, 4.672, 13.73]]}, "structure_after_r2SCAN": {"cell_angstrom": [10.5, 10.5, 29.0], "elements": "O O O O Si O O Si Si Si O O Si O O O O Si Si O O O O O Si Si O Si O O O O O Si Si Si O Si Si Si Si O O O O O O Si O O O O O O O O O O Si Si Si O O Si O O Si O O O Si O O O O O Hf O O Hf O O O O Hf O O O O O O O Hf O Hf O Hf O O Hf O O Hf Hf Hf Hf O Hf Hf O O Hf O O Hf O O O O O O Hf Hf O Hf O O O O O Hf Hf Hf O O Hf O Hf O O Hf O O O O O O O O Zr O Zr Zr Lu O Zr Lu O O O O Zr O O O O Zr", "tags": "10110100000110001001000101100101011111111000110110010101111011101001000121111222212212211111221112221112111221121212212121112112121222221221122211111111111111111111111", "positions_angstrom": [[6.846, 6.234, 12.832], [8.428, 9.501, 7.436], [0.706, 2.656, 9.887], [9.601, 6.947, 14.626], [6.46, 1.243, 5.959], [0.411, 7.875, 9.807], [7.334, 5.438, 5.676], [0.918, 10.482, 6.473], [5.293, 10.36, 8.204], [8.407, 6.592, 6.135], [3.147, 2.494, 6.042], [2.692, 9.603, 12.869], [9.82, 0.124, 11.196], [2.041, 4.934, 6.012], [6.105, 4.55, 7.926], [6.341, 0.931, 7.552], [5.438, 10.297, 9.841], [0.314, 2.493, 8.286], [7.405, 8.448, 8.131], [2.147, 9.768, 10.126], [0.814, 1.424, 7.196], [8.409, 8.034, 5.304], [5.873, 8.886, 7.743], [4.335, 3.27, 12.537], [0.693, 5.272, 6.88], [6.126, 8.966, 10.617], [5.782, 1.625, 18.738], [3.574, 0.929, 6.088], [9.287, 2.164, 8.679], [4.92, 2.718, 9.849], [3.861, 0.274, 7.563], [5.011, 7.816, 10.415], [2.281, 0.068, 5.575], [0.828, 9.314, 9.273], [6.938, 6.308, 16.176], [10.24, 7.826, 15.878], [4.112, 6.302, 12.426], [1.214, 6.492, 9.686], [9.505, 2.673, 10.218], [9.702, 5.254, 11.504], [3.375, 6.426, 13.934], [7.872, 6.982, 7.627], [10.147, 10.115, 5.525], [5.003, 0.852, 5.289], [4.85, 5.2, 10.17], [10.117, 10.297, 9.663], [0.218, 3.897, 7.545], [4.24, 2.395, 11.252], [3.278, 1.191, 11.349], [9.927, 5.966, 6.109], [1.153, 6.205, 8.108], [6.813, 3.056, 13.663], [7.592, 0.254, 5.299], [3.649, 7.784, 14.738], [3.555, 4.084, 8.053], [8.998, 1.523, 11.246], [2.736, 6.694, 10.137], [6.598, 9.048, 12.124], [2.243, 10.432, 11.609], [6.264, 4.364, 6.294], [4.165, 6.54, 10.822], [0.76, 0.566, 11.946], [0.565, 5.381, 10.614], [4.898, 4.13, 8.966], [8.881, 4.098, 10.634], [6.743, 2.852, 5.844], [3.355, 4.049, 6.427], [10.056, 4.496, 12.891], [0.94, 9.397, 7.677], [4.732, 4.597, 5.739], [8.635, 9.6, 5.826], [7.45, 8.572, 9.73], [4.482, 9.915, 21.523], [9.94, 0.611, 16.925], [3.175, 1.232, 19.839], [4.451, 10.098, 18.552], [0.287, 5.198, 14.532], [7.251, 1.169, 23.283], [1.953, 9.913, 21.317], [0.711, 2.915, 22.905], [7.25, 8.171, 23.294], [0.409, 3.166, 17.882], [7.25, 4.664, 23.289], [4.807, 4.669, 23.331], [4.684, 1.015, 16.989], [4.807, 8.163, 23.334], [4.486, 2.917, 21.518], [8.475, 8.056, 19.706], [8.233, 1.117, 19.72], [8.411, 4.731, 19.653], [3.163, 4.174, 19.251], [7.483, 9.922, 18.015], [5.956, 2.916, 22.912], [9.729, 9.915, 21.526], [4.366, 4.728, 17.785], [8.064, 3.212, 17.506], [7.171, 2.965, 19.22], [4.809, 1.168, 23.334], [7.202, 6.424, 21.334], [5.954, 9.915, 22.915], [6.858, 4.9, 15.387], [6.682, 1.182, 16.014], [0.441, 2.159, 16.095], [0.705, 6.416, 22.908], [1.835, 2.596, 19.19], [2.76, 9.632, 14.977], [0.617, 8.747, 18.788], [3.368, 8.166, 21.803], [5.95, 6.416, 22.915], [0.629, 0.818, 19.321], [9.618, 4.113, 15.824], [8.615, 8.167, 21.816], [0.758, 8.871, 15.103], [7.2, 9.917, 21.33], [7.186, 6.622, 19.265], [4.484, 6.418, 21.515], [10.063, 4.669, 23.336], [8.31, 9.6, 14.323], [2.004, 8.169, 23.281], [1.509, 0.945, 14.826], [9.731, 6.419, 21.522], [1.511, 6.933, 18.75], [6.292, 10.208, 19.481], [2.54, 1.527, 17.471], [3.37, 4.667, 21.8], [5.809, 8.097, 19.218], [5.32, 9.391, 16.363], [1.957, 2.918, 21.317], [3.146, 6.389, 17.657], [2.004, 4.663, 23.274], [4.36, 8.143, 17.689], [3.372, 1.166, 21.8], [8.618, 4.668, 21.814], [10.064, 1.167, 23.334], [9.733, 2.919, 21.522], [0.709, 9.913, 22.907], [5.586, 6.471, 17.103], [8.621, 1.167, 21.812], [2.004, 1.164, 23.271], [1.822, 6.16, 13.742], [2.271, 10.101, 18.974], [1.954, 6.422, 21.321], [10.062, 8.164, 23.338], [7.206, 2.922, 21.328], [1.583, 3.701, 15.171], [4.497, 3.133, 16.549], [2.692, 9.232, 17.02], [3.064, 8.187, 19.556], [4.003, 0.786, 15.091], [7.307, 9.619, 16.004], [5.914, 4.662, 19.01], [8.036, 7.868, 13.066], [9.614, 4.751, 17.856], [10.202, 10.473, 14.01], [7.046, 7.582, 15.21], [7.781, 2.803, 15.394], [3.379, 2.815, 14.695], [0.444, 6.622, 16.79], [0.448, 5.399, 19.184], [9.404, 1.842, 14.702], [4.131, 5.107, 14.609], [9.56, 10.099, 18.551], [9.388, 9.444, 12.143], [8.058, 6.195, 17.379], [9.092, 6.698, 11.751], [9.166, 8.651, 16.754], [5.884, 4.764, 13.492]]}, "run_times": ["melt and quench of 2 cells with the learned potential PET-MAD, 64 runs (167 atoms): 2,313 to 8,141 s each on 4 vCPUs (AMD EPYC, Intel Xeon).", "r²SCAN relaxation, 128 runs (167 atoms): 123 to 738 s each on 16 vCPUs (AMD EPYC, Intel Xeon).", "HSE06 single point, 4 runs (167 atoms): 659 to 696 s each on 16 vCPUs (AMD EPYC)."]}